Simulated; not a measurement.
{"series": "Mo(CH2CHCH2)Cp(CO)2* → Mo(CH2CHCH)Cp(CO)2* + H* (Cp is cyclopentadienyl, C5H5) on Mo(110)", "what_changes": "the layer that covers the face", "about": "These values are gathered from the members' own records, and the series may have further members that aren't given here. A pair of members is compared in the methods that have both. The methods disagree on it if two put it in opposite orders, each by more than any stated margin, and it's otherwise too close to tell if one is within that margin. Signs are counted likewise. A percentage is null where the mean size is within the margin. Agreement between methods doesn't show that they're right.", "quantities": [{"quantity": "the top above the free molecule, in eV", "methods_and_checks": ["Plane-wave PAW DFT. rev-vdW-DF2 made the structures and vibrations, from starts that learned potentials proposed, and r²SCAN+rVV10, optB88-vdW and RPBE are single points on those structures. optB88-vdW is close kin to rev-vdW-DF2, so their agreement shows little. RPBE has no dispersion, so it binds large fragments too weakly, to the slab and to each other. A star marks what is adsorbed. Energies are electronic, with no zero-point energy unless they say so. PET-MAD ran with D3 dispersion. A covered cell keeps its whole layer, and no barrier to getting through that is counted. Against 15 barriers of small molecules on Ru, Rh, Ir and NiAl, derived from measurements (three are those of functionals that match molecular beams, one of them RPBE), the mean absolute error was 0.41 eV (46% of the mean size) in rev-vdW-DF2, 0.50 (55%) in r²SCAN+rVV10, 0.35 (39%) in optB88-vdW and 0.16 (18%) in RPBE. On average rev-vdW-DF2 put the 7 from the gas 0.56 eV (77%) too low, the 5 splittings on the surface 0.29 eV (31%) too low and the 3 recombinations 0.28 eV (22%) too high. In rev-vdW-DF2, 29 differences between them of over 0.2 eV (0.87 on average) were 58% off, and 86% had the right sign. So rev-vdW-DF2 missed our pass mark (0.2 eV and 25%, with differences under 50% off and 85% right in sign). RPBE met it. Trends between faces are barely tested. No measured case had a halogen, a precursor or a large ligand, or was on Mo or a silicide. That check is of clean faces. Among spectators only two values were checked, water's binding among O on Ru and CO's barrier to burning among O on Rh (with 0.44 of a layer, against the measured 0.5), and the mean absolute error was 0.18 eV (20% of the mean size) in rev-vdW-DF2, 0.33 (37%) in r²SCAN+rVV10, 0.18 (21%) in optB88-vdW and 0.27 (30%) in RPBE. These are too few for a pass."], "members": [{"member": "none", "rev-vdW-DF2": -4.71, "r²SCAN+rVV10": -5.28, "optB88-vdW": -4.35, "RPBE": -1.79}, {"member": "(Cp)*, 2 in the cell, or 1.1 a nm² (Cp is cyclopentadienyl, C5H5)", "note": "Its own record lists doubts.", "r²SCAN+rVV10": -5.1, "optB88-vdW": -4.19, "RPBE": -1.51}, {"member": "(Cp)*, 3 in the cell, or 1.7 a nm² (Cp is cyclopentadienyl, C5H5)", "note": "On the lowest proposed path DFT found no saddle, and its start relaxed straight to the products. Its own record lists doubts.", "rev-vdW-DF2": -4.89, "r²SCAN+rVV10": -5.48, "optB88-vdW": -4.63, "RPBE": -1.71}, {"member": "CH2CHCH2*, 3 in the cell, or 1.7 a nm²", "note": "Its own record lists doubts.", "rev-vdW-DF2": -4.32, "r²SCAN+rVV10": -4.81, "optB88-vdW": -4.02, "RPBE": -1.25}, {"member": "CH2CHCH2*, 5 in the cell, or 2.9 a nm²", "note": "On the lowest proposed path DFT couldn't converge this step's saddle, so the barrier is only an estimate, which may be too high or too low. Its own record lists doubts. ", "rev-vdW-DF2": -2.14, "r²SCAN+rVV10": -2.56, "optB88-vdW": -2.08, "RPBE": 1.32}, {"member": "H*, 8 in the cell, or 4.6 a nm²", "note": "Its own record lists doubts.", "rev-vdW-DF2": -4.55, "r²SCAN+rVV10": -5.16, "optB88-vdW": -4.16, "RPBE": -1.59}, {"member": "NH*, 8 in the cell, or 4.6 a nm²", "note": "Its own record lists doubts.", "r²SCAN+rVV10": -4.0, "optB88-vdW": -3.27, "RPBE": -0.64}, {"member": "O*, 8 in the cell, or 4.6 a nm²", "note": "Its own record lists doubts.", "rev-vdW-DF2": -4.3, "r²SCAN+rVV10": -4.93, "optB88-vdW": -3.93, "RPBE": -1.2}, {"member": "CO*, 16 in the cell, or 9.1 a nm²", "note": "Its own record lists doubts.", "rev-vdW-DF2": -2.49, "r²SCAN+rVV10": -2.86, "optB88-vdW": -2.22, "RPBE": 1.79}, {"member": "NH*, 16 in the cell, or 9.1 a nm²", "note": "Its own record lists doubts. ", "rev-vdW-DF2": -2.04, "r²SCAN+rVV10": -2.55, "optB88-vdW": -1.58, "RPBE": 1.65}, {"member": "H*, 20 in the cell, or 11.4 a nm²", "note": "Its own record lists doubts.", "rev-vdW-DF2": -3.47, "r²SCAN+rVV10": -3.93, "optB88-vdW": -3.2, "RPBE": -0.57}, {"member": "O*, 20 in the cell, or 11.4 a nm²", "note": "Its own record lists doubts. ", "rev-vdW-DF2": -1.16, "r²SCAN+rVV10": -1.6, "optB88-vdW": -1.01, "RPBE": 2.18}]}]}